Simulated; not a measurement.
{"formula": "Sr2CaIrO6", "space_group": "I4/m", "property": "effective masses", "method": {"name": "r²SCAN without spin–orbit coupling or phonons, as the bare bands' conductivity masses, averaged over each edge's carriers at 300 K", "program": "The DFT code and BoltzTraP2 26.3.1", "known_error": "We have no test on magnets or on bands as narrow as its holes', whose masses depend strongly on the functional, and whose real carriers often hop as small polarons."}, "notes": ["A carrier's mass is the harmonic mean over directions.", "The distance to the next band is the least at one k-point, among the states within 0.1 eV of the edge.", "Spin–orbit coupling on its heavy atoms can change the masses markedly.", "The moments are held in their order, which a real crystal may have lost at 300 K. Another order, even of nearly the same energy, can halve or double a heavy mass.", "Values are capped at 50 mₑ. A heavier mass is only rough, and the interpolation's noise can make it far too light.", "The remaining notes are on the crystal's structure and ground state.", "The magnetic orders were compared without spin–orbit coupling, which is strong on Ir, and can change which is lowest.", "r²SCAN can choose the wrong magnetic order, or give one to a crystal that really has none."], "caution": "Some of these results are doubtful; see the notes after them.", "structure": {"cell": {"a": 5.744, "c": 8.324}, "sites": [["Sr", "4d", 0, 0.5, 0.25], ["Ca", "2a", 0, 0, 0], ["Ir", "2b", 0, 0, 0.5], ["O", "4e", 0, 0, 0.2684], ["O", "8h", 0.2105, 0.3319, 0]], "relaxed_in": "r²SCAN", "starting_structure": "a calculated one from the Open Quantum Materials Database"}, "values": {"electron_mass_mₑ": 0.84, "electron_masses_by_direction_mₑ": {"in the ab plane": 0.56, "along c": "over 50"}, "electron_density_of_states_mass_mₑ": 1.7, "effective_density_of_conduction_states_at_300_K_per_cm3": 5.5e+19, "distance_to_the_next_conduction_band_of_its_spin_eV": 0.37, "hole_mass_mₑ": 4.8, "hole_masses_by_direction_mₑ": {"in the ab plane": 3.2, "along c": "over 50"}, "hole_density_of_states_mass_mₑ": 7.5, "effective_density_of_valence_states_at_300_K_per_cm3": 5.1e+20, "distance_to_the_next_valence_band_of_its_spin_eV": 0.3}, "ground_state": {"method": "r²SCAN", "program": "dft", "energy_above_hull_meV_per_atom": 13, "magnetic_order": "antiferromagnetic"}, "notes_on_the_results": {"notes": ["Electrons: 0.56 mₑ in the ab plane and 210 along c, with a harmonic mean of 0.84. Their density-of-states mass, with all bands and valleys, is 1.70 mₑ. At the edge's own wavevector, the next band of its spin lies 0.49 eV higher. Among the states within 0.1 eV of the edge, that vertical distance falls to about 0.37 eV.", "Holes: 3.18 mₑ in the ab plane and 490 along c, with a harmonic mean of 4.76. Their density-of-states mass, with all bands and valleys, is 7.47 mₑ. At the edge's own wavevector, the next band of its spin lies 0.77 eV lower. Among the states within 0.1 eV of the edge, that vertical distance falls to about 0.30 eV.", "The gap of these bands, 0.55 eV, is well under HSE06's, 1.73, but HSE06 can overstate the gaps of such compounds, so either may be the nearer.", "The real crystal may be a metal, without these band edges.", "The magnetic cell is twice as large as the crystal's primitive cell. That folds the bands, so the next band can be the same one, brought from another wavevector.", "The remaining notes are on the crystal's structure and ground state.", "The crystal lies 13 meV per atom above another structure of this formula, one from the Materials Project in space group P2_1/c.", "Without a U, the gap in r²SCAN of a compound with moments on an open d shell can be several times too narrow."]}, "run_times": {"this_property": ["r²SCAN single point with band energies, 5 runs (20 atoms, 150 k-points, spin-polarised): from 17 s (bands at 35 k-points) to 45 s (bands at 320 k-points) on 16 vCPUs (AMD EPYC), summing to 2.5 min.", "BoltzTraP2, band interpolation and Boltzmann transport (20 atoms, 12 bands, 415 irreducible k-points): 7 s on 4 vCPUs (AMD EPYC).", "Together these used 41 vCPU-minutes."]}}